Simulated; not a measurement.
{"material": "amorphous SiO₂/largely crystalline HfO₂ with an oxide layer of 50% Mo and 50% Ta", "family": "dipole layers between amorphous silica and largely crystalline hafnia", "design": {"dopant": "Mo", "codopant": "Ta", "share": 50}, "added_cations_1e14_per_cm2": {"Mo": 3.63, "Ta": 3.63}, "method": "Learned potentials made this structure. NEP89 quenched the two films, and PET-MAD relaxed them, and then, with every mass set to 25 u, melted the middle of the stack at 5000 K, held it at 3200 K for 4.5 ps, cooled it to 1400 K in 9 ps and then to 100 K, and relaxed it. r²SCAN at 500 eV (PAW, Γ point, dipole correction) then relaxed it for up to 12 steps, towards 0.12 eV/Å. Atoms tagged 0 stayed where the potentials put them, and those tagged 2 moved as one body. The undoped stacks' and crystalline oxides' values were calculated beforehand in the DFT code, with the same PAW files. A threshold shift is the vacuum step of a blank, which is the same stack with a layer of HfO₂, less this stack's.", "check_against_measurements": "This method missed its check: for six elements, differences between mean shifts were 0.32 V off, where 0.25 was allowed and predicting no change gives 0.44. That supports a large change's direction, and not its size. The other quantities are unchecked. No measured shift was compared for Mo.", "limits": "There is no silicon channel, gate metal or fixed charge, and the layer was put at the interface by hand. The potentials have no explicit long-range electrostatics. PET-MAD's energies favour large dipoles more than r²SCAN's do, so it probably exaggerates differences between layers. The slab's free faces can set its gap. The melt's height is fixed by an assumed volume for each oxide, which the added thickness mostly repeats.", "note": "This is one small glass. Its step scatters from glass to glass by 0.6 to 1.2 V, depending on the layer, so only the mean of many is a prediction. A state's shares are as the DFT code divides it among the atoms, and another division would give other shares.", "zero_of_the_shifts": "The blank only adds HfO₂ to HfO₂, which should shift nothing, yet its vacuum step lies 0.26 ± 0.05 V from that of the stack with no layer, for an unknown cause. So the zero of these shifts is unsure by about that much, and those from the blank were mostly more negative than the measured ones.", "threshold_shift_of_all_cells_V": {"mean": -0.344, "standard_error": 0.074, "cells": 125, "mean_from_the_stack_with_no_layer": -0.078}, "r2SCAN": {"vacuum_step_hafnia_less_silica_eV": -0.896, "slab_gap_eV": 2.279, "highest_filled_state_shares": {"Si": 0.0, "O": 0.95, "Hf": 0.05, "Mo": 0.0, "Ta": 0.0}, "lowest_empty_state_shares": {"Si": 0.0, "O": 0.36, "Hf": 0.03, "Mo": 0.6, "Ta": 0.01}, "threshold_shift_V": -0.945, "largest_force_left_eV_per_angstrom": 0.099, "dopants": {"Mo": {"effective_coordination_number": 4.09, "oxygen_bond_angstrom": 1.801, "share_of_its_oxygens_on_Si": 0.12, "share_of_its_oxygens_on_Hf": 0.53}, "Ta": {"effective_coordination_number": 4.71, "oxygen_bond_angstrom": 1.914, "share_of_its_oxygens_on_Si": 0.29, "share_of_its_oxygens_on_Hf": 0.52}}, "Si_O_Si_bridges": 43, "oxygens_on_one_Si": 10, "O_O_bonds": 0}, "structure_from_the_learned_potentials": {"cell_angstrom": [10.5, 10.5, 30.0], "elements": "Si O O O O Si Si O O O Si O Si O O Si Si O Si Si O O O O O O O Si O O Si O O O O O O O Si O Si Si O O Si O Si O O O O Si O O O O Si O O O Si O O Si O O Si O O Si Si Si O O O O Hf O O Hf Hf O O O O O Hf O O O O O Hf O O O Hf O O O O O O Hf O O Hf Hf Hf O O O O O Hf O O Hf Hf Hf O O Hf O O Hf O O O O Hf Hf O O Hf O Hf O Hf Hf O Hf Hf O O O O Mo O O O O O Mo Ta Ta O O O O O O O O O Mo O O O Ta O O Ta Mo", "tags": "111110100100100011010101010011010011110010011010100100100001111001011011112111211211121112121122212211112122121221111112222221212122112222122222111111111111111111111111111111", "positions_angstrom": [[9.065, 5.157, 12.13], [6.166, 0.026, 14.296], [2.776, 8.709, 10.627], [7.296, 9.736, 12.114], [6.756, 1.435, 17.08], [1.683, 9.349, 5.784], [9.104, 6.959, 9.458], [3.358, 4.165, 8.38], [4.925, 0.256, 5.542], [8.451, 8.363, 9.976], [9.61, 0.079, 5.969], [5.833, 0.377, 8.009], [3.625, 2.119, 11.193], [0.012, 7.313, 8.661], [5.95, 8.423, 5.212], [5.747, 9.278, 8.278], [8.657, 2.011, 9.838], [2.142, 2.868, 11.375], [7.364, 8.308, 6.056], [6.438, 3.509, 11.502], [2.105, 6.207, 7.628], [10.478, 4.328, 12.132], [8.967, 1.576, 5.79], [9.683, 9.016, 12.163], [4.511, 8.769, 7.333], [5.342, 8.754, 9.751], [7.072, 8.589, 7.64], [4.584, 9.181, 5.739], [8.813, 0.466, 10.344], [3.424, 0.565, 11.539], [1.116, 0.447, 8.089], [5.585, 4.898, 11.163], [8.209, 4.13, 6.481], [3.106, 8.949, 5.061], [8.78, 10.047, 14.442], [0.481, 8.016, 14.589], [7.253, 2.572, 10.494], [5.024, 2.666, 11.921], [8.014, 2.541, 6.713], [8.266, 6.064, 8.381], [8.055, 6.68, 14.552], [0.682, 6.831, 7.256], [0.907, 7.991, 6.178], [2.27, 8.916, 17.388], [7.356, 9.542, 13.734], [1.533, 2.036, 8.074], [8.576, 9.531, 11.106], [8.243, 2.182, 8.284], [1.401, 4.878, 9.844], [2.145, 10.183, 7.096], [6.48, 2.259, 6.305], [2.163, 10.147, 11.052], [10.131, 0.107, 7.526], [10.202, 5.732, 6.6], [7.719, 4.19, 12.299], [7.892, 6.78, 5.887], [8.597, 5.654, 6.831], [3.987, 2.076, 7.114], [8.492, 9.428, 5.649], [9.134, 5.96, 10.724], [0.803, 3.714, 10.858], [3.736, 6.508, 9.667], [10.08, 2.796, 10.16], [5.31, 1.259, 6.746], [0.48, 10.253, 5.09], [3.845, 2.045, 9.606], [3.064, 2.584, 8.312], [1.337, 0.065, 9.684], [4.691, 7.466, 11.929], [2.675, 5.5, 8.947], [4.134, 7.908, 10.423], [7.636, 4.03, 15.4], [9.908, 6.536, 18.726], [4.481, 5.13, 13.991], [1.91, 9.252, 23.125], [8.879, 1.232, 18.846], [3.554, 3.99, 19.495], [5.198, 5.185, 19.341], [8.909, 9.252, 23.124], [3.354, 9.193, 19.374], [2.092, 6.708, 20.866], [3.66, 8.926, 24.938], [1.654, 8.357, 20.014], [9.538, 1.572, 16.128], [0.22, 0.287, 21.188], [1.906, 1.28, 22.924], [10.438, 7.44, 16.972], [2.133, 5.513, 19.236], [3.663, 5.247, 21.336], [5.409, 4.0, 23.124], [8.822, 4.211, 19.685], [8.91, 4.004, 23.127], [8.562, 0.098, 17.078], [6.196, 2.48, 19.738], [3.659, 1.233, 24.878], [0.158, 6.485, 24.888], [3.661, 10.365, 23.407], [4.507, 8.087, 17.921], [7.16, 6.484, 24.883], [1.91, 4.004, 23.122], [5.3, 10.03, 19.284], [7.157, 0.092, 21.299], [3.526, 10.41, 21.206], [5.374, 0.974, 20.705], [0.162, 3.674, 24.937], [6.892, 6.966, 17.588], [5.409, 7.78, 24.514], [0.158, 10.367, 23.408], [7.712, 2.914, 18.639], [7.158, 3.674, 24.939], [0.177, 5.642, 21.165], [0.158, 8.928, 24.937], [8.907, 1.28, 22.927], [1.746, 6.53, 16.488], [3.444, 4.103, 15.736], [6.864, 2.738, 14.759], [0.03, 4.153, 17.355], [8.912, 10.233, 20.443], [0.247, 4.575, 19.284], [8.909, 7.78, 24.514], [8.91, 6.531, 22.93], [3.661, 6.484, 24.886], [5.409, 2.528, 24.513], [5.407, 1.279, 22.927], [0.159, 1.234, 24.88], [1.942, 1.291, 20.707], [7.158, 8.925, 24.938], [1.422, 10.433, 15.179], [5.407, 6.527, 22.93], [4.311, 5.877, 16.412], [8.909, 2.529, 24.513], [1.908, 7.781, 24.517], [1.404, 3.064, 19.931], [4.022, 7.65, 20.652], [0.16, 5.119, 23.414], [5.41, 9.25, 23.122], [3.66, 5.118, 23.412], [7.16, 1.233, 24.884], [8.79, 6.529, 20.61], [7.16, 5.116, 23.412], [1.908, 6.531, 22.933], [1.91, 2.529, 24.51], [7.161, 10.367, 23.41], [3.659, 3.675, 24.937], [10.094, 9.359, 17.106], [7.052, 5.434, 14.839], [9.309, 8.351, 20.759], [4.379, 5.69, 12.354], [3.767, 2.36, 20.658], [8.95, 6.91, 15.866], [3.527, 3.534, 17.591], [1.499, 1.855, 16.896], [3.97, 0.434, 16.422], [2.242, 0.259, 16.745], [0.105, 3.109, 15.879], [5.738, 1.394, 15.512], [8.985, 6.265, 13.288], [7.997, 9.402, 18.766], [2.333, 0.435, 18.861], [1.655, 3.718, 14.976], [6.732, 7.533, 20.035], [7.523, 3.99, 16.996], [2.766, 5.422, 12.014], [6.823, 9.415, 16.62], [7.169, 7.98, 14.127], [3.367, 7.38, 16.482], [1.358, 10.11, 12.437], [3.641, 8.124, 14.998], [4.32, 2.524, 15.049], [0.118, 9.533, 13.788], [7.132, 5.444, 21.36], [9.205, 3.942, 14.909], [5.471, 6.31, 20.781], [6.453, 8.491, 18.126]]}, "structure_after_r2SCAN": {"cell_angstrom": [10.5, 10.5, 30.0], "elements": "Si O O O O Si Si O O O Si O Si O O Si Si O Si Si O O O O O O O Si O O Si O O O O O O O Si O Si Si O O Si O Si O O O O Si O O O O Si O O O Si O O Si O O Si O O Si Si Si O O O O Hf O O Hf Hf O O O O O Hf O O O O O Hf O O O Hf O O O O O O Hf O O Hf Hf Hf O O O O O Hf O O Hf Hf Hf O O Hf O O Hf O O O O Hf Hf O O Hf O Hf O Hf Hf O Hf Hf O O O O Mo O O O O O Mo Ta Ta O O O O O O O O O Mo O O O Ta O O Ta Mo", "tags": "111110100100100011010101010011010011110010011010100100100001111001011011112111211211121112121122212211112122121221111112222221212122112222122222111111111111111111111111111111", "positions_angstrom": [[9.08, 5.152, 12.1], [6.096, 0.03, 14.152], [2.773, 8.698, 10.65], [7.281, 9.722, 12.029], [6.708, 1.52, 16.952], [1.683, 9.349, 5.784], [9.11, 6.949, 9.449], [3.358, 4.165, 8.38], [4.925, 0.256, 5.542], [8.434, 8.338, 9.951], [9.61, 0.079, 5.969], [5.833, 0.377, 8.009], [3.614, 2.112, 11.186], [0.012, 7.313, 8.661], [5.95, 8.423, 5.212], [5.747, 9.278, 8.278], [8.662, 1.982, 9.83], [2.116, 2.832, 11.349], [7.364, 8.308, 6.056], [6.451, 3.486, 11.462], [2.105, 6.207, 7.628], [10.492, 4.321, 12.12], [8.967, 1.576, 5.79], [9.68, 9.006, 12.12], [4.511, 8.769, 7.333], [5.338, 8.761, 9.75], [7.072, 8.589, 7.64], [4.584, 9.181, 5.739], [8.852, 0.435, 10.297], [3.427, 0.558, 11.536], [1.116, 0.447, 8.089], [5.641, 4.865, 11.022], [8.209, 4.13, 6.481], [3.106, 8.949, 5.061], [8.72, 10.058, 14.366], [0.444, 8.028, 14.543], [7.247, 2.477, 10.511], [5.0, 2.701, 11.904], [8.014, 2.541, 6.713], [8.266, 6.064, 8.381], [8.013, 6.689, 14.466], [0.682, 6.831, 7.256], [0.907, 7.991, 6.178], [2.216, 8.981, 17.23], [7.303, 9.546, 13.651], [1.533, 2.036, 8.074], [8.581, 9.514, 11.062], [8.243, 2.182, 8.284], [1.391, 4.864, 9.82], [2.145, 10.183, 7.096], [6.48, 2.259, 6.305], [2.162, 10.145, 11.047], [10.131, 0.107, 7.526], [10.202, 5.732, 6.6], [7.74, 4.182, 12.228], [7.892, 6.78, 5.887], [8.597, 5.654, 6.831], [3.987, 2.076, 7.114], [8.492, 9.428, 5.649], [9.18, 5.935, 10.688], [0.796, 3.705, 10.84], [3.738, 6.513, 9.656], [10.068, 2.786, 10.155], [5.31, 1.259, 6.746], [0.48, 10.253, 5.09], [3.846, 2.038, 9.602], [3.064, 2.584, 8.312], [1.35, 0.054, 9.672], [4.708, 7.434, 11.898], [2.675, 5.5, 8.947], [4.133, 7.91, 10.42], [7.617, 4.01, 15.233], [9.846, 6.594, 18.588], [4.548, 5.117, 13.874], [1.819, 9.352, 22.955], [8.813, 1.306, 18.713], [3.487, 4.07, 19.36], [5.114, 5.284, 19.17], [8.818, 9.352, 22.954], [3.276, 9.257, 19.223], [1.997, 6.786, 20.697], [3.57, 9.026, 24.768], [1.559, 8.429, 19.84], [9.564, 1.606, 16.02], [0.135, 0.362, 21.031], [1.815, 1.379, 22.754], [10.404, 7.484, 16.843], [2.052, 5.569, 19.09], [3.591, 5.332, 21.169], [5.318, 4.1, 22.954], [8.748, 4.26, 19.537], [8.819, 4.104, 22.957], [8.521, 0.151, 16.942], [6.091, 2.575, 19.579], [3.568, 1.333, 24.708], [0.067, 6.585, 24.719], [3.57, 10.464, 23.237], [4.436, 8.134, 17.782], [7.069, 6.584, 24.713], [1.82, 4.103, 22.952], [5.205, 10.131, 19.1], [7.054, 0.176, 21.132], [3.436, 10.488, 21.031], [5.285, 1.062, 20.54], [0.071, 3.774, 24.767], [6.806, 7.074, 17.387], [5.318, 7.879, 24.344], [0.068, 10.466, 23.238], [7.636, 2.966, 18.498], [7.067, 3.774, 24.769], [0.094, 5.716, 21.004], [0.068, 9.027, 24.767], [8.816, 1.38, 22.757], [1.722, 6.572, 16.4], [3.431, 4.148, 15.614], [6.845, 2.715, 14.605], [-0.014, 4.246, 17.184], [8.82, 10.326, 20.311], [0.165, 4.628, 19.128], [8.818, 7.88, 24.345], [8.82, 6.631, 22.76], [3.57, 6.583, 24.716], [5.318, 2.628, 24.343], [5.316, 1.379, 22.758], [0.068, 1.333, 24.71], [1.848, 1.368, 20.556], [7.067, 9.025, 24.768], [1.359, 10.501, 15.082], [5.316, 6.627, 22.76], [4.296, 5.934, 16.247], [8.819, 2.628, 24.343], [1.818, 7.881, 24.348], [1.308, 3.114, 19.758], [3.918, 7.733, 20.493], [0.069, 5.218, 23.245], [5.32, 9.35, 22.952], [3.569, 5.217, 23.243], [7.069, 1.332, 24.715], [8.724, 6.605, 20.464], [7.069, 5.216, 23.242], [1.817, 6.631, 22.763], [1.819, 2.628, 24.34], [7.07, 10.466, 23.241], [3.568, 3.774, 24.768], [10.026, 9.391, 16.988], [7.027, 5.423, 14.693], [9.19, 8.432, 20.585], [4.428, 5.636, 12.237], [3.667, 2.433, 20.508], [8.9, 6.916, 15.781], [3.507, 3.597, 17.461], [1.53, 1.964, 16.734], [3.942, 0.476, 16.296], [2.21, 0.338, 16.639], [0.094, 3.168, 15.736], [5.689, 1.39, 15.396], [8.97, 6.296, 13.214], [7.918, 9.488, 18.619], [2.238, 0.503, 18.692], [1.643, 3.802, 14.844], [6.6, 7.648, 19.837], [7.526, 4.01, 16.83], [2.813, 5.341, 11.92], [6.758, 9.528, 16.472], [7.116, 7.985, 14.049], [3.332, 7.418, 16.338], [1.325, 10.144, 12.408], [3.572, 8.158, 14.844], [4.312, 2.568, 14.929], [0.085, 9.553, 13.759], [7.046, 5.549, 21.18], [9.18, 3.933, 14.724], [5.38, 6.403, 20.615], [6.377, 8.583, 17.981]]}, "run_times": ["melt and quench of 2 cells with the learned potential PET-MAD, 64 runs (174 atoms): 3,138 to 5,772 s each on 4 vCPUs (AMD EPYC, Intel Xeon).", "r²SCAN relaxation, 128 runs (174 atoms): 139 to 947 s each on 16 vCPUs (AMD EPYC, Intel Xeon).", "HSE06 single point, 4 runs (174 atoms): 534 to 1,585 s each on 16 vCPUs (AMD EPYC, Intel Xeon)."]}